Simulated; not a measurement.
{"formula": "HfSe", "space_group": "P-6m2", "property": "optical response and colour of a metal", "method": {"name": "r²SCAN", "program": "dft", "known_error": "In our tests on 21 metals, its reflectance near 633 nm missed the measured one by 4 percentage points in the median, but by 19 to 28 in copper, TiN and AuAl₂, and in an earlier test by 38 in VN."}, "notes": ["The spectrum is that of independent particles, without local fields or spin–orbit coupling. The free electrons' damping isn't calculated, but taken as 0.1 eV. The transitions between bands are smeared by 0.1 eV, and their lifetimes, which would smooth peaks and dips, are left out.", "A reflectance is a flat surface's at normal incidence, and the colour is that of its mirror reflection in daylight. They and ε are means over polarisations. The film is free-standing and has that mean ε, and the sunlight is AM1.5G. The sphere is far smaller than the wavelength, and a value for a range is a mean over photon energy."], "caution": "Some of these results are doubtful; see the notes after them.", "structure": {"cell": {"a": 3.515, "c": 3.613}, "sites": [["Hf", "1a", 0, 0, 0], ["Se", "1d", "1/3", "2/3", 0.5]], "relaxed_in": "r²SCAN", "starting_structure": "a calculated one from the Alexandria database"}, "values": {"unscreened_plasma_energy_of_free_electrons_eV": null, "polarisation_of_plasmon_and_onset": "none, as they are those of the mean ε", "lowest_plasmon_eV": null, "interband_onset_eV": null, "reflectance_percent": {"450 nm": 43, "550 nm": 46, "633 nm": 49, "650 nm": 50}, "permittivity_at_633_nm": {"ε1": 9.0, "ε2": 20}, "interband_ε2": {"0.5 eV": 18, "0.75 eV": 15, "1 eV": 15, "1.25 eV": 16, "1.5 eV": 17, "2 eV": 20, "3 eV": 15, "5 eV": 8.2}, "colour_CIELAB": {"L*": 74, "a*": 2, "b*": 3, "C*": 4}, "sunlight_absorbed_by_an_opaque_piece_percent": 53, "daylight_through_a_10_nm_film_percent": 26, "width_of_hyperbolic_range_eV": 0.0, "absorption_of_a_small_sphere_in_water_um2_per_um3": {"400 to 700 nm": 12, "700 to 1350 nm": 3.2}, "mean_interband_ε2_from_800_to_2500_nm": 16}, "ground_state": {"method": "r²SCAN", "program": "dft", "energy_above_hull_meV_per_atom": 0, "magnetic_order": "none"}, "notes_on_the_results": {"notes": ["In this method it is a semimetal, whose few free carriers depend on how the Fermi level is smeared. Their plasma energy comes out about 0.9 eV (0.8 across c and 1.1 along c), which is too rough to count as a value, and the plasmon gets none either.", "Up to 8 eV, the mean ε₂ of the transitions between bands has local peaks of 22 at 1.8 eV and 14 at 5.8 eV. It is already over 1 at 0.3 eV, the lowest energy that is looked at, so no onset is given.", "At 633 nm, depending on the polarisation, it reflects 51% across c and 46% along c, a contrast of 5 points.", "Between 0.5 and 5 eV, a small sphere of it in water absorbs with its most prominent peak at 4.29 eV, where its cross-section for each volume is 33 μm² per μm³ and ε is 3.2 + 6.9i. The sphere's plasmon needs ε₁ near −3.5 and a small ε₂.", "From 6.42 eV to 7.23 eV, ε₁ is negative for one polarisation and positive for another, and that is the widest of several such stretches. But to count as hyperbolic it has to be larger in size than ε₂ in both, and no such range is 0.05 eV wide. Within that stretch it comes nearest at 6.76 eV, where ε is −2.6 + 12i across c and 1.3 + 9.5i along c.", "The remaining notes are on the crystal's structure and ground state.", "Spin–orbit coupling takes the ground state's density of states at the Fermi level from 0.06 to 0.09 per eV per atom."]}, "run_times": {"this_property": ["r²SCAN single point with independent-particle optics (2 atoms, 12×12×12 k-mesh, 18 empty bands): 16 min on 4 vCPUs (AMD EPYC)."]}}